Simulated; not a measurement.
{"formula": "C15H20Cl2NRh", "space_group": "P2_1/m", "property": "electric field gradients and quadrupole couplings", "method": {"name": "r²SCAN+rVV10", "program": "dft", "known_error": "In our tests on 74 crystals, 83 quadrupole couplings of various elements lay typically 10% from the measured ones, and within 25% four times in five, though small ones can be far off."}, "notes": ["The gradients are for atoms at rest. Vzz is the tensor's principal value of largest size. A coupling is the size of eQVzz/h, for the isotope's tabulated quadrupole moment Q (Stone, IAEA, INDC(NDS)-0833, 2021). A site's number counts its element's sites in the structure's order.", "Our tests had no ²H, and no ¹⁴N in a molecule. Where water or a CH₃, NH₃ or NH₄ group turns, a measured coupling is an average, and can be far smaller.", "The remaining notes are on the crystal's structure and ground state.", "In a crystal of molecules, the gap in r²SCAN+rVV10 was typically 35 to 45% narrower than by G₀W₀ in our tests."], "caution": "Some of these results are doubtful; see the notes after them.", "structure": {"cell": {"a": 7.07, "b": 12.916, "c": 8.385, "beta": 107.42}, "sites": [["N", "2e", 0.0048, 0.25, 0.0902], ["H", "2e", 0.1512, 0.25, 0.5728], ["H", "2e", 0.378, 0.25, 0.0213], ["H", "4f", 0.0075, 0.0901, 0.1013], ["H", "4f", 0.1008, 0.0834, 0.4113], ["H", "4f", 0.2584, 0.6591, 0.5709], ["H", "4f", 0.3288, 0.5498, 0.476], ["H", "4f", 0.3223, 0.5017, 0.2204], ["H", "4f", 0.3589, 0.5407, 0.0314], ["H", "4f", 0.3996, 0.6812, 0.8857], ["H", "4f", 0.4331, 0.0223, 0.7913], ["H", "4f", 0.5121, 0.6285, 0.6126], ["Rh", "2e", 0.858, 0.25, 0.8308], ["C", "2e", 0.1147, 0.25, 0.4376], ["C", "2e", 0.5384, 0.25, 0.0421], ["C", "2e", 0.5732, 0.25, 0.8763], ["C", "4f", 0.0323, 0.1604, 0.1753], ["C", "4f", 0.0868, 0.1576, 0.3484], ["C", "4f", 0.3686, 0.6292, 0.5155], ["C", "4f", 0.3832, 0.695, 0.3747], ["C", "4f", 0.4056, 0.6597, 0.217], ["C", "4f", 0.4137, 0.5501, 0.1666], ["Cl", "4f", 0.0816, 0.1144, 0.7989]], "relaxed_in": "r²SCAN+rVV10", "starting_structure": "a measured one from the Crystallography Open Database"}, "values": {"sites": {"N": {"Vzz_1e21_V_per_m2": -5.16, "asymmetry": 0.2, "isotope": "14N", "quadrupole_coupling_size_MHz": 2.55, "highest_NQR_line_MHz": 2.04}, "H1": {"Vzz_1e21_V_per_m2": 2.7, "asymmetry": 0.02, "isotope": "2H", "quadrupole_coupling_size_MHz": 0.187, "highest_NQR_line_MHz": 0.141}, "H2": {"Vzz_1e21_V_per_m2": 2.69, "asymmetry": 0.03, "isotope": "2H", "quadrupole_coupling_size_MHz": 0.186, "highest_NQR_line_MHz": 0.141}, "H3": {"Vzz_1e21_V_per_m2": 2.74, "asymmetry": 0.07, "isotope": "2H", "quadrupole_coupling_size_MHz": 0.189, "highest_NQR_line_MHz": 0.145}, "H4": {"Vzz_1e21_V_per_m2": 2.85, "asymmetry": 0.03, "isotope": "2H", "quadrupole_coupling_size_MHz": 0.197, "highest_NQR_line_MHz": 0.15}, "H5": {"Vzz_1e21_V_per_m2": 2.81, "asymmetry": 0.04, "isotope": "2H", "quadrupole_coupling_size_MHz": 0.194, "highest_NQR_line_MHz": 0.147}, "H6": {"Vzz_1e21_V_per_m2": 2.86, "asymmetry": 0.04, "isotope": "2H", "quadrupole_coupling_size_MHz": 0.198, "highest_NQR_line_MHz": 0.15}, "H7": {"Vzz_1e21_V_per_m2": 2.84, "asymmetry": 0.03, "isotope": "2H", "quadrupole_coupling_size_MHz": 0.196, "highest_NQR_line_MHz": 0.149}, "H8": {"Vzz_1e21_V_per_m2": 2.81, "asymmetry": 0.04, "isotope": "2H", "quadrupole_coupling_size_MHz": 0.195, "highest_NQR_line_MHz": 0.148}, "H9": {"Vzz_1e21_V_per_m2": 2.83, "asymmetry": 0.04, "isotope": "2H", "quadrupole_coupling_size_MHz": 0.195, "highest_NQR_line_MHz": 0.148}, "H10": {"Vzz_1e21_V_per_m2": 2.73, "asymmetry": 0.03, "isotope": "2H", "quadrupole_coupling_size_MHz": 0.189, "highest_NQR_line_MHz": 0.143}, "H11": {"Vzz_1e21_V_per_m2": 2.76, "asymmetry": 0.03, "isotope": "2H", "quadrupole_coupling_size_MHz": 0.191, "highest_NQR_line_MHz": 0.144}, "Rh": {"Vzz_1e21_V_per_m2": 18.0, "asymmetry": 0.01}, "C1": {"Vzz_1e21_V_per_m2": 4.31, "asymmetry": 0.13}, "C2": {"Vzz_1e21_V_per_m2": 1.02, "asymmetry": 0.3}, "C3": {"Vzz_1e21_V_per_m2": 3.79, "asymmetry": 0.09}, "C4": {"Vzz_1e21_V_per_m2": 3.09, "asymmetry": 0.98}, "C5": {"Vzz_1e21_V_per_m2": 3.08, "asymmetry": 0.08}, "C6": {"Vzz_1e21_V_per_m2": 0.88, "asymmetry": 0.36}, "C7": {"Vzz_1e21_V_per_m2": 3.17, "asymmetry": 0.11}, "C8": {"Vzz_1e21_V_per_m2": 2.66, "asymmetry": 0.18}, "C9": {"Vzz_1e21_V_per_m2": 0.97, "asymmetry": 0.22}, "Cl": {"Vzz_1e21_V_per_m2": 15.5, "asymmetry": 0.06, "Vzz_axis": "towards a neighbouring Rh", "isotope": "35Cl", "quadrupole_coupling_size_MHz": 30.7, "highest_NQR_line_MHz": 15.3}}}, "ground_state": {"method": "r²SCAN+rVV10", "program": "dft", "energy_above_hull_meV_per_atom": 113, "magnetic_order": "none"}, "notes_on_the_results": {"notes": ["Among the atoms of Cl, Vzz lies along 2 different directions.", "By Löwdin's projections, Cl's p orbital along the axis of Vzz holds 1.70 electrons, and the two across it 1.95 each on average. These counts move charge from anions to cations, so they compare only between sites with like neighbours, and to about 0.03 electron. In our tests such counts followed large changes of a gradient, but not always those of about 10%.", "Where the asymmetry is near 1, Vzz's sign and axis say little."]}, "run_times": {"this_property": ["r²SCAN+rVV10 single point with electric field gradients (78 atoms, 48 k-points): 46 s on 16 vCPUs (Intel Xeon).", "r²SCAN+rVV10 single point (78 atoms, 48 k-points): 77 s on 16 vCPUs (Intel Xeon).", "Together these used 33 vCPU-minutes."]}}